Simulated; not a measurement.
{"material": "amorphous Sn₄₀In₃₆Si₂₄ oxide", "family": "amorphous oxide semiconductors", "design": {"base": "Sn", "second": "In", "second_percent": 36, "third": "Si", "third_percent": 24, "fourth": null, "fourth_percent": 0}, "nominal_atomic_percent": {"In": 12.77, "O": 64.54, "Si": 8.51, "Sn": 14.18}, "method": "One cell of this glass, which learned potentials quenched from the melt and DFT then relaxed. One cell's values scatter about the glass's. Springs kept the hot anions from pairing. So fast a quench leaves more disorder than a real glass has, and the composition may really crystallise or unmix. VASP then calculated the cells in r²SCAN+rVV10 at one k-point, without spin. A cell counts as relaxed if no force is over 0.15 eV/Å. A learned potential proposes how the ions follow a strain or a field, and directions in which it slides are pinned. That can leave one cell's modulus a fifth too high. The moduli are Voigt's averages, an upper bound. Neighbours are counted within 1.32 times the cation's usual distance to its three nearest anions, and their means are over the cations. The mean bond length averages each kind of bond's median. The formation energy is from the elements' crystals and molecules, whose runs had their own cutoff and k-meshes, with no correction. The electrons' responses are plain r²SCAN's. ε∞ is from our DFT code, by perturbation theory on a 3×3×3 mesh, with the cells as VASP had relaxed them. The ions' part of κ is VASP's, with Born charges from a finite field at one k-point. The spectrum is VASP's, of independent electrons on a 3×3×3 mesh, with the empty bands raised by HSE06's shift. Tauc's line is fitted where α is 30,000 to 200,000 per cm, and no gap is given where it ends well below the cells' lowest transitions. The index is at 633 nm, from our DFT code's ε∞, with that spectrum's dispersion.", "check_against_measurements": {"summary": "Against measurements on dense films and bulk glasses of oxides and oxynitrides, this method's mean error, and its root-mean-square error in a change, were: density 1% low and 5% (45 cases); Young's modulus 18% low and 21% (29 cases); index 1% high and 3% (34 cases); dielectric constant κ 3% low and 37% (76 cases); Tauc gap 13% low and 23% (31 cases, and 1 with no value). Over amorphous materials of all sorts, they were 1% high and 2% for 50 bond lengths, and 1% high and 13% for 53 coordination numbers. No formation energy or thermal conductivity was compared. Those cases had ε∞ from VASP's finite field at one k-point, so the index and κ with our DFT code's ε∞ haven't been compared with measurements.", "properties": {"density": {"bar": "met", "least_change_taken_as_resolved": "12%"}, "Young's modulus": {"bar": "missed, with an error in a change of 21% (23% among films), against a bar of 11% and 64% for predicting no change", "least_change_taken_as_resolved": "26%"}, "refractive index": {"bar": "missed, with an error in a change of 4.1% among films, against a bar of 3.5% and 19% for predicting no change", "least_change_taken_as_resolved": "7%"}, "dielectric constant κ": {"bar": "missed, with an error in a change of 37% (45% among films), against a bar of 15% and 90% for predicting no change", "least_change_taken_as_resolved": "57%"}, "mean bond length": {"bar": "missed, with an error in a change of 2.7% among films, against a bar of 2% and 22% for predicting no change", "least_change_taken_as_resolved": "4%"}, "mean coordination number": {"bar": "missed, with an error in a change of 13% (15% among films), against a bar of 10% and 69% for predicting no change", "least_change_taken_as_resolved": "17%"}}}, "atoms_in_the_cell": {"In": 14, "O": 65, "Si": 8, "Sn": 14}, "density_g_per_cm3": 5.847, "youngs_modulus_gpa": 104.249, "mean_coordination": 5.472, "mean_bond_length_angstrom": 2.041, "formation_energy_ev_per_atom": -2.017, "static_dielectric_constant": 12.553, "refractive_index": 2.003, "bulk_modulus_gpa": 91.195, "shear_modulus_gpa": 39.806, "electronic_dielectric_constant": 3.856, "hse06_gap_between_levels_at_gamma_ev": 2.694, "failures": [], "structure_from_the_learned_potential": {"cubic_cell_side_angstrom": 10.914, "positions_angstrom": {"In": [[4.733, 3.438, 2.67], [1.136, 10.913, 3.275], [4.508, 8.878, 5.531], [5.133, 1.17, 10.881], [7.843, 7.273, 10.345], [0.587, 7.385, 8.749], [4.766, 4.297, 9.962], [10.604, 5.737, 5.39], [8.551, 2.042, 2.155], [3.339, 2.522, 5.441], [5.6, 9.313, 8.839], [9.933, 4.015, 10.661], [5.189, 6.024, 4.463], [8.097, 8.003, 5.043]], "O": [[8.64, 4.032, 1.405], [5.333, 10.599, 1.43], [7.376, 2.382, 6.855], [3.971, 10.531, 9.794], [2.768, 3.56, 9.942], [7.106, 6.703, 1.442], [8.501, 3.692, 9.158], [9.281, 6.755, 4.022], [10.368, 9.087, 7.971], [0.189, 8.955, 3.2], [4.919, 3.929, 4.795], [1.015, 8.713, 10.378], [8.75, 7.263, 6.98], [6.47, 0.321, 5.484], [1.732, 7.207, 1.984], [4.084, 2.788, 0.764], [5.083, 6.121, 10.802], [3.532, 7.275, 4.783], [2.204, 9.721, 4.879], [2.059, 8.771, 7.841], [2.046, 6.149, 9.361], [9.04, 8.704, 0.643], [10.22, 6.32, 1.574], [10.343, 1.521, 3.194], [8.831, 4.665, 6.125], [2.736, 9.894, 2.135], [8.294, 9.665, 6.322], [0.889, 4.253, 0.585], [0.192, 10.626, 1.274], [4.439, 5.107, 8.097], [1.416, 5.815, 4.21], [10.427, 10.794, 5.361], [2.633, 4.047, 2.15], [5.258, 7.665, 7.576], [9.562, 6.197, 9.697], [10.335, 2.423, 5.808], [7.364, 0.736, 10.665], [7.788, 10.787, 2.658], [4.273, 1.627, 3.724], [10.634, 4.067, 3.718], [9.88, 1.896, 0.373], [7.141, 4.895, 3.766], [4.916, 5.549, 2.44], [9.328, 1.041, 7.888], [1.663, 1.803, 0.926], [0.501, 7.77, 5.678], [6.4, 2.166, 2.097], [1.906, 3.22, 6.905], [6.178, 7.848, 4.645], [5.91, 2.636, 9.627], [7.899, 2.114, 4.343], [1.602, 1.994, 4.312], [4.604, 10.19, 7.03], [6.474, 0.336, 8.174], [0.053, 5.608, 7.476], [6.304, 8.711, 10.759], [4.899, 9.903, 3.706], [1.567, 0.363, 7.379], [6.291, 5.552, 6.307], [4.628, 1.897, 6.865], [7.844, 8.879, 8.853], [0.222, 3.332, 8.95], [4.697, 8.029, 1.844], [0.722, 0.653, 9.728], [6.969, 5.951, 8.755]], "Si": [[8.819, 8.79, 7.609], [5.661, 6.098, 7.719], [0.338, 1.027, 0.361], [0.061, 2.559, 4.272], [5.546, 0.615, 6.84], [5.4, 6.649, 1.354], [2.361, 3.27, 0.662], [4.283, 9.553, 2.221]], "Sn": [[8.694, 0.891, 5.866], [1.016, 5.304, 2.312], [6.036, 0.691, 3.494], [8.51, 5.659, 2.524], [7.642, 1.885, 8.881], [1.737, 7.831, 4.01], [8.848, 5.358, 7.974], [0.806, 9.627, 6.388], [0.311, 1.876, 7.628], [7.488, 9.988, 0.846], [2.08, 10.169, 9.258], [7.099, 3.789, 5.434], [1.8, 4.521, 8.404], [0.122, 8.466, 1.263]]}}, "structure_relaxed_by_dft": {"cubic_cell_side_angstrom": 10.88, "positions_angstrom": {"In": [[4.736, 3.43, 2.662], [1.105, 0.005, 3.265], [4.524, 8.846, 5.538], [5.145, 1.165, 10.857], [7.806, 7.233, 10.317], [0.584, 7.357, 8.708], [4.776, 4.278, 9.956], [10.562, 5.715, 5.373], [8.512, 2.035, 2.107], [3.325, 2.513, 5.415], [5.575, 9.28, 8.826], [9.912, 4.043, 10.608], [5.203, 6.015, 4.453], [8.132, 8.064, 4.96]], "O": [[8.562, 4.029, 1.351], [5.315, 10.562, 1.437], [7.352, 2.356, 6.842], [3.962, 10.497, 9.788], [2.777, 3.531, 9.91], [7.08, 6.704, 1.471], [8.5, 3.679, 9.096], [9.256, 6.728, 3.994], [10.332, 9.064, 7.943], [0.174, 8.912, 3.19], [4.915, 3.908, 4.786], [1.024, 8.688, 10.339], [8.704, 7.251, 6.927], [6.414, 0.302, 5.485], [1.747, 7.187, 1.975], [4.077, 2.761, 0.773], [5.08, 6.117, 10.763], [3.53, 7.238, 4.799], [2.205, 9.697, 4.855], [2.06, 8.738, 7.807], [2.038, 6.134, 9.368], [9.01, 8.653, 0.65], [10.195, 6.288, 1.549], [10.276, 1.52, 3.17], [8.797, 4.635, 6.089], [2.697, 9.882, 2.111], [8.269, 9.668, 6.307], [0.894, 4.227, 0.586], [0.14, 10.589, 1.266], [4.395, 5.089, 8.087], [1.414, 5.782, 4.205], [10.399, 10.751, 5.309], [2.637, 4.035, 2.149], [5.237, 7.642, 7.544], [9.535, 6.187, 9.657], [10.294, 2.423, 5.778], [7.387, 0.715, 10.658], [7.754, 10.684, 2.7], [4.259, 1.623, 3.711], [10.562, 4.067, 3.667], [9.843, 1.913, 0.343], [7.121, 4.854, 3.743], [4.893, 5.536, 2.436], [9.323, 1.029, 7.866], [1.648, 1.784, 0.946], [0.479, 7.752, 5.655], [6.38, 2.132, 2.069], [1.909, 3.233, 6.857], [6.197, 7.835, 4.643], [5.932, 2.636, 9.611], [7.84, 2.083, 4.315], [1.582, 2.0, 4.279], [4.556, 10.167, 7.04], [6.451, 0.333, 8.176], [0.056, 5.596, 7.448], [6.271, 8.671, 10.746], [4.853, 9.872, 3.709], [1.572, 0.378, 7.342], [6.266, 5.511, 6.302], [4.603, 1.915, 6.864], [7.8, 8.836, 8.826], [0.255, 3.348, 8.922], [4.654, 8.007, 1.853], [0.734, 0.66, 9.69], [6.935, 5.92, 8.738]], "Si": [[8.783, 8.767, 7.584], [5.626, 6.072, 7.7], [0.325, 1.023, 0.354], [0.041, 2.565, 4.238], [5.51, 0.622, 6.845], [5.379, 6.647, 1.358], [2.362, 3.243, 0.664], [4.245, 9.534, 2.217]], "Sn": [[8.673, 0.889, 5.842], [1.028, 5.293, 2.296], [6.015, 0.677, 3.498], [8.489, 5.625, 2.51], [7.653, 1.865, 8.866], [1.742, 7.802, 4.006], [8.812, 5.352, 7.928], [0.812, 9.607, 6.359], [0.321, 1.894, 7.605], [7.468, 9.931, 0.869], [2.084, 10.136, 9.226], [7.058, 3.755, 5.419], [1.849, 4.52, 8.369], [0.131, 8.436, 1.251]]}}, "run_times": ["r²SCAN response to a field in our DFT code, 4 runs (96 to 101 atoms): 23 to 33 s each on one H100."]}